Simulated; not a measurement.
{"series": "Capture at the levels of Sc_Si–O_i in 4H-SiC", "what_changes": "the charge", "about": "These values are gathered from the members' own records, and the series may have further members that aren't given here. A pair of members is compared in the methods that have both. The methods disagree on it if two put it in opposite orders, each by more than any stated margin, and it's otherwise too close to tell if one is within that margin. Signs are counted likewise. A percentage is null where the mean size is within the margin. Agreement between methods doesn't show that they're right.", "quantities": [{"quantity": "the level above the valence band, in eV", "methods_and_checks": ["DFT, in supercells of 120 to 224 sites, with the screened hybrid HSE06, r²SCAN with 1/ε∞ of exact exchange (DD-r²SCAN), the middle-range hybrid HISS and plain r²SCAN. Each has its own band edges and its own curves, along the line between the two charges' minima. A small v is a vacancy. HSE06's levels passed their lab check, missing 55 measured ones, mostly in Si, Ge and GaN, by 0.13 eV on average (10% of the gap), while HISS's and r²SCAN's failed it. HSE06's differences within a host missed by 0.14 eV, nearly their own mean size, its only three in oxides were about 0.4 eV too shallow, and no gate oxide or silicon nitride was checked."], "members": [{"member": "(+1/0)", "note": "It lies on the quasi-cubic site of Si. Its own record has further notes.", "DD-r²SCAN": 0.42, "HISS": 0.46, "r²SCAN": 0.04}, {"member": "(0/-1)", "note": "It lies on the quasi-cubic site of Si."}]}, {"quantity": "the mean of the two charges' relaxation energies, in eV"}, {"quantity": "the classical barrier to capturing a hole, in eV, where the level is in the gap and the curves give one under 2.5", "methods_and_checks": ["DFT, in supercells of 120 to 224 sites, with the screened hybrid HSE06, r²SCAN with 1/ε∞ of exact exchange (DD-r²SCAN), the middle-range hybrid HISS and plain r²SCAN. Each has its own band edges and its own curves, along the line between the two charges' minima. A small v is a vacancy. These missed their lab check: half of 16 in HSE06 were 0.12 to 2.3 eV where the measured activation energy is under 0.09, so a high one doesn't show that the real capture is slow."], "members": [{"member": "(+1/0)", "note": "It lies on the quasi-cubic site of Si. Its own record has further notes. HSE06's and DD-r²SCAN's rest on an extended curve.", "HSE06": 0.01, "DD-r²SCAN": 0.0, "HISS": 0.0, "r²SCAN": 0.04}, {"member": "(0/-1)", "note": "It lies on the quasi-cubic site of Si. HSE06's, DD-r²SCAN's, HISS's and r²SCAN's rest on an extended curve."}]}]}